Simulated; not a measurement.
{"property": "capture of carriers at a defect's level", "host": "crystalline InGaZnO₄, with Ga and Zn ordered in rows", "formula": "InGaZnO4", "space_group": "P2/m", "defect": "W on a site of In next to a vacancy of Ga", "symbol": "W_In–v_Ga", "level": "(+1/0)", "lies_on": "site 2 of In's 2 kinds (6 O at a mean 2.19 Å in the crystal)", "series": ["Capture at the levels of W_In–v_Ga in crystalline InGaZnO₄, with Ga and Zn ordered in rows", "Capture at the (+1/0) level of W_In in crystalline InGaZnO₄, with Ga and Zn ordered in rows, alone and with a neighbouring defect", "Capture at the (+1/0) level of v_Ga in crystalline InGaZnO₄, with Ga and Zn ordered in rows, alone and with a neighbouring defect"], "method": "Every value is calculated by DFT, and not measured, in our plane-wave PAW DFT code. Each is under its method's name: the screened hybrid HSE06; DD-r²SCAN, which is r²SCAN with a share of 1/ε∞ = 0.247 of unscreened exact exchange; the middle-range hybrid HISS; or plain r²SCAN, whose gap is too narrow. The cell has 168 sites, on r²SCAN's lattice, with one mean-value k-point and smooth cutoffs centred on 510 eV (HSE06 and HISS) and 540 eV (DD-r²SCAN and r²SCAN). Each charge's start came from a search of many sites, shapes and spins in r²SCAN and HSE06, on an earlier build. HSE06 relaxed those starts. To find two states that a downhill path joins, one charge's structure is then given the other charge and relaxed. Each method relaxed both states at those spins, and followed each along the line through the minima, with closed shells kept unpolarised. Lower electronic states were searched for at both minima's structures, and not at the other points. The points take a looser SCF tolerance than the default, which moved a test's energy by under 0.2 meV. Where the carrier leaves its orbital on the defect, the difference of the two curves is extended as a straight line. Levels have Kumagai and Oba's correction (Phys. Rev. B 89, 195205), and count from that method's own band edges. The ions beyond the cell are added, as a second vibration that a point charge displaces, to the relaxation energies, Huang–Rhys factors, light, barriers and cross-sections. Cross-sections follow Alkauskas, Yan and Van de Walle (Phys. Rev. B 90, 075202), on each method's anharmonic curves. All take HSE06's electron–phonon coupling with the bands within 26 meV of the edge, uncorrected for the cell's charge, and a point charge's Sommerfeld factor at HSE06's harmonic mean mass. That analysis is by our own code. There is no spin–orbit coupling, dispersion term, vibrational entropy or narrowing of the gap by vibrations.", "lab_check": {"result": "This kind missed most of the marks that were set before it was compared with measurements. Only its levels passed. The figures are HSE06's, mostly for Si, Ge and GaN, and no gate oxide or silicon nitride was checked.", "levels": "Passed in HSE06 and DD-r²SCAN, and missed in the other two. 55 of 57 were found, and missed by 0.13 eV on average (10% of the gap), and by up to 0.67. DD-r²SCAN's missed by 0.13, HISS's by 0.18 and r²SCAN's by 0.28. Differences within a host missed by 0.14 eV, which is 90% of their mean size, though those over 0.2 eV had the right sign in 93% of pairs. The only three in oxides (Ga₂O₃ and ZnO) were all about 0.4 eV too shallow (34 to 71% of their depth). HSE06's gaps of GaN and AlN are 8% too narrow, and the other hybrids' 5 to 16% too wide. Oxides' gaps may be further off.", "relaxation_energies": "Missed. 20 were too large by 0.17 eV on average (53% of the measured mean), as an offset and not a factor, and the other hybrids' were larger still. In GaN about 0.07 eV of that comes from how the measured ones are defined. Changes within a host were good to 28%, and those over 0.1 eV had the right sign in 96% of pairs. Ten phonon energies were 37% too low, largely as they leave out the ions beyond the cell.", "light": "Missed. All 16 energies were too low, by 0.45 eV on average (17%; DD-r²SCAN's missed by 12% and HISS's by 11%) and by up to 1.3 in ZnO, though changes over 0.2 eV within a host all had the right sign. Ten widths in GaN were within 11% on average, but their order was unreliable.", "cross_sections": "Missed badly. 30 of 44 got a value. The 16 that release under three times their relaxation energy were off by a median factor of 10, and by up to 10⁵. The other 14 were off by a median factor of about 6,000, and by up to 10¹⁰ or more, nearly all too low, as were all 7 at attractive centres.", "barriers": "Missed. The cross-sections' own had a value for only 11, which missed by 0.02 eV on average, or as much as their size. Of the 16 classical barriers on the curves, 8 were under 0.1 eV, and the rest were 0.12 to 2.3 eV. So a high barrier or a small cross-section here doesn't show that the real capture is slow."}, "known_error": "A random sample, of 69 levels of 25 defects, was repeated in HSE06 in a cell about twice as large, at one k-point. In gaps over 2 eV the levels moved by 0.3% of the gap on average, the relaxation energies by 1.5% of their mean and the barriers by 5% of theirs. In narrower gaps those were 1.3%, 7% and 27%, the last mostly in a few cases. Cross-sections typically moved under twofold, but at worst by over 10⁵ (in Ge). By the later, fuller set of those repeats, about one in nine distances between the minima, and one in seven Huang–Rhys factors, moved by 10% or more. Searching 26 crossings in all coordinates changed their barriers by about 20% of their mean, and lowered 5 by over 0.1 eV. In a small cell, VASP's HSE06 repeated 172 sums of the two relaxation energies to 0.3% of their mean in the wider gaps, and to 0.5% in the narrower. In one more it ended in another electronic state, and was 55% higher. A barrier that rests on an extended curve is rough. Searching 61 defects again, with three times the random moves, found a lower state at 7 of their 183 stable charges (4%).", "definitions": "Q is the mass-weighted distance along the straight line from the higher charge's minimum (x = 0) to the lower's (x = 1). A charge's relaxation energy is its energy at the other's structure above its own minimum. Its phonon energy is from the cell's curvature along Q about that minimum, and its Huang–Rhys factor counts the phonons in its relaxation. A barrier on the curves is the least classical energy at which the two states meet, with the carrier at its band's edge. Tunnelling or a crossing off the line can make a real activation energy far lower, and a repulsive centre's field adds to it. Marcus's is (released − λ)²/4λ, for the mean relaxation energy λ, where the two are within twofold. A capture is inverted if it releases more than the final charge's relaxation energy. Light's energies are vertical ones, between the level and that band's edge. They're given where they lie in the gap and both charges keep the carrier on the defect, and don't show that it glows. A width is at half height, for a Gaussian. It takes one vibration along the line for all those in the cell, and so is narrower than they would give wherever soft and stiff ones both take part. A cross-section is for direct capture by many phonons alone, into one final structure, and is the coefficient over √(3kT/m), with the density-of-states mass. It leaves out capture through excited or hydrogen-like states, other vibrations, Auger capture and light, so a real one can be far larger. The carrier is taken to be in its band, though many oxides trap holes by themselves. A host's atom between the sites, with an empty site beside it, has sometimes just swung aside by about 1 Å, with its bonds whole. A small v is a vacancy.", "notes_with_values_in_HSE06_unless_they_name_another_method": ["Some of these results are doubtful; see the notes after them."], "band_gap_eV": {"HSE06": 3.02, "DD-r²SCAN": 4.08, "HISS": 4.04, "r²SCAN": 1.79}, "level_above_valence_band_eV": {"HSE06": 0.89, "DD-r²SCAN": 1.55, "HISS": 1.44, "r²SCAN": 0.28}, "distance_between_the_minima_u½Å": {"HSE06": 3.45, "DD-r²SCAN": 4.34, "HISS": 4.75, "r²SCAN": 1.71}, "longest_move_of_an_atom_Å": {"HSE06": 0.19, "DD-r²SCAN": 0.22, "HISS": 0.24, "r²SCAN": 0.15}, "part_of_each_relaxation_energy_from_ions_beyond_the_cell_eV": 0.26, "states": [{"charge": 1, "net_spin_μB": 1, "structure_in_HSE06": "One W lies 0.56 Å from a 6-fold site of In, with 7 O at 1.79 to 2.46 Å. A 5-fold site of Ga is empty, 3.20 Å from the W.", "relaxation_energy_eV": {"HSE06": 0.79, "DD-r²SCAN": 1.02, "HISS": 1.15, "r²SCAN": 0.44}, "phonon_energy_meV": {"HSE06": 21, "DD-r²SCAN": 19, "HISS": 19, "r²SCAN": 24}, "Huang_Rhys_factor": {"HSE06": 29.0, "DD-r²SCAN": 43.0, "HISS": 51.0, "r²SCAN": 11.0}}, {"charge": 0, "net_spin_μB": 0, "structure_in_HSE06": "One W lies 0.56 Å from a 6-fold site of In, with 7 O at 1.78 to 2.44 Å. A 5-fold site of Ga is empty, 3.21 Å from the W.", "relaxation_energy_eV": {"HSE06": 1.16, "DD-r²SCAN": 1.34, "HISS": 1.43, "r²SCAN": 0.49}, "phonon_energy_meV": {"HSE06": 27, "DD-r²SCAN": 25, "HISS": 24, "r²SCAN": 26}, "Huang_Rhys_factor": {"HSE06": 37.0, "DD-r²SCAN": 48.0, "HISS": 53.0, "r²SCAN": 13.0}}], "electron_capture": {"reaction": "W_In–v_Ga(+1) + e⁻ → W_In–v_Ga(0)", "centre": "attractive", "energy_released_eV": {"HSE06": 2.13, "DD-r²SCAN": 2.53, "HISS": 2.6, "r²SCAN": 1.51}, "Marcus's_barrier_eV": {"HSE06": 0.34, "DD-r²SCAN": 0.39, "HISS": 0.33, "r²SCAN": 0.59}, "emitted_light_eV": {"HSE06": 0.97, "DD-r²SCAN": 1.19, "HISS": 1.16, "r²SCAN": 1.02}, "its_width_at_0_K_eV": {"HSE06": 0.48, "DD-r²SCAN": 0.48, "HISS": 0.48, "r²SCAN": 0.37}, "absorbed_light_that_frees_the_carrier_eV": {"HSE06": 2.92, "DD-r²SCAN": 3.55, "HISS": 3.75}, "doubts_on_the_cross_section": "An attractive centre often captures much faster through its hydrogen-like states.", "direct_multiphonon_cross_section_at_300_K_cm²": {"HSE06": 1.3e-17, "DD-r²SCAN": 1.8e-18, "HISS": 2.5e-18, "r²SCAN": 7.3e-20}, "its_range_among_the_hybrids_in_decades": 0.9, "in_HSE06": {"coupling_eV_per_u½Å": 0.015, "coupling_taken_at": "W_In–v_Ga(+1)", "Sommerfeld_factor_at_300_K": 6.9, "coefficient_at_300_K_cm³_per_s": 2.9e-10, "cross_section_cm²": {"150 K": 2.3e-18, "450 K": 3.5e-17}, "its_activation_energy_near_300_K_eV": 0.07}}, "hole_capture": {"reaction": "W_In–v_Ga(0) + h⁺ → W_In–v_Ga(+1)", "centre": "neutral", "energy_released_eV": {"HSE06": 0.89, "DD-r²SCAN": 1.55, "HISS": 1.44, "r²SCAN": 0.28}, "barrier_rests_on_an_extended_curve_in": "HSE06, DD-r²SCAN and HISS", "barrier_on_the_curves_eV": {"HSE06": 0.0, "HISS": 0.03, "r²SCAN": 0.02}, "Marcus's_barrier_eV": {"HSE06": 0.0, "DD-r²SCAN": 0.03, "HISS": 0.0, "r²SCAN": 0.02}, "emitted_light_eV": {"HSE06": 0.1, "DD-r²SCAN": 0.53, "HISS": 0.29}, "its_width_at_0_K_eV": {"DD-r²SCAN": 0.38}, "absorbed_light_that_frees_the_carrier_eV": {"HSE06": 2.05, "DD-r²SCAN": 2.89, "HISS": 2.88, "r²SCAN": 0.77}, "doubts_on_the_cross_section": "A value over 2.1e-14 cm² passes what s-wave scattering allows at 300 K, so it only shows that the capture is very fast.", "direct_multiphonon_cross_section_at_300_K_cm²": {"HSE06": 4.4e-14, "DD-r²SCAN": 3.3e-15, "HISS": 3.5e-14, "r²SCAN": 7.4e-15}, "its_range_among_the_hybrids_in_decades": 1.1, "in_HSE06": {"coupling_eV_per_u½Å": 0.029, "coupling_taken_at": "W_In–v_Ga(+1)", "Sommerfeld_factor_at_300_K": 1.0, "coefficient_at_300_K_cm³_per_s": 3.6e-07, "cross_section_cm²": {"150 K": 7e-14, "450 K": 3.2e-14}, "its_activation_energy_near_300_K_eV": -0.02}}, "agreement_between_methods": {"the_level_lies": {"in the gap's lower half": "HSE06, DD-r²SCAN, HISS and r²SCAN"}, "the_lower_barrier_on_the_curves_is": {"the hole's": "HSE06, DD-r²SCAN, HISS and r²SCAN"}, "the_electron's_capture_is": {"inverted": "HSE06, DD-r²SCAN, HISS and r²SCAN"}, "the_hole's_capture_is": {"inverted": "HSE06, DD-r²SCAN and HISS", "not inverted": "r²SCAN"}, "range_of_λ_among_the_hybrids_as_percent_of_its_mean": 28}, "atoms_in_HSE06": {"orbital_that_takes_the_carrier": "By Löwdin's projections at x = 0.5 and one k-point, which can make like atoms differ, it has 62% on O8 (mostly p), 9% on O11 (mostly p) and 5% on Zn1 (mostly d), and 4% on the half of the atoms that is furthest from the defect.", "bonds_and_near_distances_that_change_most_Å_from_+1_to_0": ["Zn1–O8 2.300 → 2.010", "O1–O9 4.550 → 4.686", "Zn1–O13 1.991 → 2.119", "O9–O4 3.711 → 3.833", "O1–O8 3.209 → 3.306", "Zn2–O8 1.978 → 1.882", "Ga1–O8 1.883 → 1.798", "Ga1–O11 2.165 → 2.249", "Zn1–O12 2.015 → 2.082"], "shortest_distances_between_a_vacancy's_neighbours_Å": ["O–O 2.59 → 2.59 (2.85 in the perfect crystal)", "O–O 2.89 → 2.94 (2.61 in the perfect crystal)", "O–O 3.08 → 3.14 (2.72 in the perfect crystal)", "O–O 3.21 → 3.31 (2.85 in the perfect crystal)", "O–O 3.38 → 3.37 (2.91 in the perfect crystal)", "O–O 3.61 → 3.63 (3.22 in the perfect crystal)"], "columns": "atom | place at x = 0, in Å from the defect's middle | move to x = 1, in Å | moments at x = 0 and 1, in μB | Bader charges likewise", "nearest_atoms": ["W1 | 0.84 -0.52 -1.26 | 0.01 0.00 0.00 | 0.00 0.00 | 3.16 3.15", "O1 | -0.58 0.48 -0.84 | 0.00 -0.02 0.01 | 0.00 0.00 | -1.09 -1.09", "O2 | 2.36 0.53 -0.88 | 0.01 0.01 0.00 | 0.00 0.00 | -1.22 -1.22", "O3 | 0.72 -2.38 -0.77 | 0.01 0.00 0.01 | 0.00 0.00 | -1.25 -1.25", "O4 | 1.09 -0.67 0.77 | 0.02 0.00 0.00 | 0.00 0.00 | -1.23 -1.23", "O5 | 2.13 -1.28 -2.68 | 0.00 0.01 0.01 | 0.00 0.00 | -1.30 -1.29", "O6 | -2.61 -0.52 1.67 | 0.01 0.01 0.02 | 0.00 0.00 | -1.30 -1.30", "O7 | -0.61 -1.28 -2.63 | 0.00 -0.01 0.00 | 0.00 0.00 | -1.28 -1.28", "O8 | -0.89 2.65 1.50 | 0.03 0.03 0.10 | 0.76 0.00 | -0.80 -1.30", "O9 | -0.84 0.51 3.71 | -0.02 -0.03 0.14 | 0.01 0.00 | -1.31 -1.32", "O10 | 0.85 1.36 -2.85 | -0.01 -0.01 0.02 | 0.00 0.00 | -1.31 -1.31", "Zn1 | -0.81 2.42 3.79 | -0.02 0.01 -0.19 | 0.03 0.00 | 1.37 1.37", "Zn2 | 0.88 3.45 1.16 | -0.07 -0.05 0.00 | 0.02 0.00 | 1.37 1.35", "Ga1 | -2.58 3.45 1.22 | 0.10 -0.05 0.04 | 0.01 0.00 | 1.99 1.98", "O11 | -2.49 3.37 3.38 | -0.11 0.03 0.12 | 0.07 0.00 | -1.30 -1.34", "O12 | 0.91 3.44 3.52 | 0.07 0.03 0.09 | 0.02 0.00 | -1.33 -1.35", "O13 | -0.80 2.50 5.78 | 0.00 0.03 -0.06 | 0.01 0.00 | -1.30 -1.29"]}, "curves_in_HSE06": {"columns": "x | Q in u½Å | the cell's energy in eV above its own minimum, of W_In–v_Ga(+1) | of W_In–v_Ga(0). Brackets mark a point that the curve leaves out, as one charge's electrons are changing their state there or before it, and a dash one that wasn't obtained.", "points": ["-1.95 | -6.73 | 2.612 | (6.167)", "-1.45 | -4.99 | 1.408 | 4.496", "-0.96 | -3.31 | 0.607 | 3.049", "-0.48 | -1.65 | 0.148 | 1.839", "0.00 | 0.00 | 0.000 | 0.897", "0.25 | 0.86 | 0.038 | 0.523", "0.50 | 1.73 | 0.150 | 0.241", "0.75 | 2.59 | 0.324 | 0.063", "1.00 | 3.45 | (0.529) | 0.000", "1.38 | 4.76 | (0.860) | 0.161", "1.72 | 5.93 | – | 0.630", "2.04 | 7.04 | – | 1.437", "2.35 | 8.11 | – | 2.649"]}, "host_crystal": {"primitive_cell_Å": ["6.6346 0.0248 0.0275", "-1.6479 2.8543 0.0000", "1.6985 0.9806 8.6074"], "supercell_matrix": [[-2, -3, 1], [0, 3, -1], [-1, -3, -1]], "nearest_image_Å": 13.2, "means_over_directions_in_r²SCAN": {"optical_permittivity": 4.05, "static_permittivity": 11.9, "mean_longitudinal_optical_phonon_meV": 70}, "masses_of_one_band_and_valley_in_HSE06": {"electron": {"density_of_states": 0.25, "harmonic_mean": 0.25}, "hole": {"density_of_states": 2.1, "harmonic_mean": 1.7}}}, "notes_on_the_results": {"notes_with_values_in_HSE06_unless_they_name_another_method": ["This W_In–v_Ga(+1) lies 0.06 eV above the lowest that was found at that charge. The level between the two charges' lowest states is at 0.94 eV from the valence band's edge.", "The search for starts, in HSE06 or r²SCAN, met a state a little under its own lowest W_In–v_Ga(0), at this charge or another, in which the host had rearranged further or another defect had formed. That state wasn't taken as a start.", "In HSE06 the carrier changes its orbital on the defect between the minima. The curves keep to one orbital, so barriers beyond that change are less sure."]}, "run_times": ["HSE06 relaxation and search for lower electronic states in our DFT code, 3 runs (167 atoms): 24 to 51 s each on one H100.", "HSE06 in our DFT code: both charges' relaxations, the points of both curves, and the searches for lower electronic states (167 atoms): 255 s on one H100.", "HSE06 relaxation of the perfect supercell, and band edges in the primitive cell, in our DFT code (168 atoms): 20 s on one H200.", "HSE06 electron–phonon couplings with the band edges in our DFT code (167 atoms): 181 s on one H100.", "DD-r²SCAN in our DFT code: both charges' relaxations, the points of both curves, and the searches for lower electronic states (167 atoms): 361 s on one H100.", "DD-r²SCAN relaxation of the perfect supercell, and band edges in the primitive cell, in our DFT code (168 atoms): 27 s on one H200.", "HISS in our DFT code: both charges' relaxations, the points of both curves, and the searches for lower electronic states (167 atoms): 324 s on one H100.", "HISS relaxation of the perfect supercell, and band edges in the primitive cell, in our DFT code (168 atoms): 41 s on one H200.", "r²SCAN in our DFT code: both charges' relaxations, the points of both curves, and the searches for lower electronic states (167 atoms): 1,244 s on 32 vCPUs (AMD EPYC 9755).", "r²SCAN relaxation of the perfect supercell, and band edges in the primitive cell, in our DFT code (168 atoms): 18 s on 32 vCPUs (AMD EPYC)."]}